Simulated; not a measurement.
{"formula": "Rb3CaV2O8", "space_group": "C2/m", "property": "band gap", "method": {"name": "HSE06, without phonons or spin–orbit coupling", "program": "dft", "known_error": "We have no test on such magnets, and in our tests on 44 magnetic insulators of 3d metals HSE06 missed the measured gap by 0.7 eV on average."}, "notes": ["Whether the gap is direct is judged in the zone of the magnetic cell, which is twice as large as the crystal's primitive cell and folds its bands.", "The remaining notes are on the crystal's structure and ground state.", "r²SCAN can choose the wrong magnetic order, or give one to a crystal that really has none."], "caution": "The crystal's structure or ground state is in some doubt; see the notes after the results.", "structure": {"cell": {"a": 10.422, "b": 6.006, "c": 7.77, "beta": 97.32}, "sites": [["Rb", "2a", 0, 0, 0], ["Rb", "4i", 0.3252, 0, 0.3175], ["Ca", "2c", 0, 0, 0.5], ["V", "4i", 0.3528, 0, 0.7579], ["O", "4i", 0.1892, 0, 0.7077], ["O", "4i", 0.3887, 0, 0.9837], ["O", "8j", 0.0858, 0.2683, 0.3287]], "relaxed_in": "r²SCAN", "starting_structure": "a calculated one from the Alexandria database"}, "values": {"band_gap_eV": 2.3, "gap_type": "direct", "least_direct_gap_eV": 2.3, "sizes_of_the_largest_moments_within_atomic_spheres_μB": {"O": 0.41}}, "ground_state": {"method": "r²SCAN", "program": "dft", "energy_above_hull_meV_per_atom": 42, "band_gap_eV": 1.34, "magnetic_order": "antiferromagnetic", "kind_of_order_is_decided_in_this_method": false}, "notes_on_the_results": {"notes": ["The remaining notes are on the crystal's structure and ground state.", "The crystal's relaxation began in space group P-3m1 with 14 atoms in the primitive cell, and didn't keep that symmetry.", "The magnetic order is undecided, since the lowest states are too close to rank with confidence.", "The gap depends on the order: in r²SCAN and on the same k-points, another state, with a net moment of 1.0 μB per formula unit, has a gap that is 0.16 eV narrower.", "Against the structure on which the magnetic orders were first compared, the lowest one's relaxation strains the crystal by up to 7.5% and shifts atoms by up to 0.59 Å."]}, "run_times": {"this_property": ["HSE06 single point with band energies (28 atoms, 24 k-points, bands at 3 k-points, spin-polarised): 27 s on 32 vCPUs (AMD EPYC)."]}}